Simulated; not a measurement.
{"subject": "Segregation of Ni in place of Ir to the Σ5 (310)[001] symmetric tilt boundary of IrAl (CsCl type)", "series": ["Guests in place of Ir at the Σ5 (310)[001] symmetric tilt boundary of IrAl (CsCl type), in which the guest changes", "Ni in place of Ir at the grain boundaries of IrAl (CsCl type), in which the boundary changes"], "method": "Plane-wave PAW r²SCAN, at a cutoff of 570 eV, with no spin–orbit coupling, zero-point energy or entropy. The periodic cell has 156 sites and one guest for every 0.85 nm² of the boundary, 9.0 Å from its images. Its size is fixed, and its second boundary, whose atoms are held, is 12.8 Å away. The learned potential PET-MAD proposed forms at the boundary from 31 starts. r²SCAN relaxed 4 of those forms, mostly the likeliest to be lowest. The perfect crystal, in a cell of 128 sites, was searched likewise. Throughout, the perfect crystal included, the guest replaces one Ir atom. It may prefer another sort of site, which isn't compared here. A guest beside a vacancy wasn't tried, and a large one may lie lower there. Relaxations ran to 0.015 eV/Å, looser than the program's default, on 4 k-points with a Gaussian smearing of 0.25 eV. Each energy is a single point on 26 k-points, at a smearing of 0.15 eV, with a search for lower electronic states, extrapolated to no smearing. In those the program solves a few k-points and interpolates to the rest, which isn't its default, and the search's trials take a coarser mesh. The other cells' meshes are about as dense. The other methods are such single points on r²SCAN's lowest structures, scaled to their own volume of IrAl: PBEsol (360 eV, lengths × 0.9984) and RPBE (360 eV, lengths × 1.0128). Neighbours are an element's atoms up to 1.25 times as far as its nearest. A segregation energy is a form's energy less that of the guest's lowest form in the perfect crystal, so a negative one means that the boundary binds it. Whether the guest would dissolve or precipitate isn't tested.", "known_errors": "In our tests on 6 cases in conducting compounds, twice the area moved the lowest segregation energy by 0.03 eV on average (3% of the mean size, and at most 0.05 eV), and the change in the work of separation by 0.02 eV on average (2% of the mean size, and at most 0.03 eV). Harder searches on other potentials found a form over 0.05 eV lower, in the bulk or at the boundary, in 1 of 20 random cases, and on the faces in 1 of 20. The wider cells were of NiAl, RuAl and TiN, the searches were in those, ZrN and TaN, and neither had a silicide or an antisite. Perfect IrAl is barely stable against vacancies, and in r²SCAN slightly unstable. ", "lab_check": "Too few measurements could be compared to pass or fail our segregation energies in conducting compounds. Against the only one, a loosely measured free energy in NiAl, r²SCAN bound the guest too strongly, by 438% of the measured size.", "clean_boundary": {"method": "r²SCAN", "crystal": "CsCl type", "sigma": 5, "disorientation_deg": 36.87, "energy_J_m2": 1.369, "excess_volume_A": 0.5, "work_of_separation_J_m2": 3.67, "roomiest_hole_radius_A": 2.25, "roomiest_hole_radius_in_the_bulk_A": 1.67, "repeat_in_coincidence_cells": 1, "found_by": "A search of 1,011 trials on interatomic potentials, ranked by the learned PET-MAD, varied the grains' slide, the boundary's number of atoms and its repeat, at the crystal's composition. r²SCAN relaxed the lowest candidates, and this is the lowest of those that ended soundly, or the simplest that ties with it."}, "in_the_perfect_crystal": [{"form": "in place of Ir", "r²SCAN": {"site_without_the_guest": {"neighbours": "8 Al at a mean 2.59 Å and 6 Ir at a mean 2.99 Å", "Voronoi_volume_A3": 13.4}, "guest_to_neighbours_A": {"Al": [2.53, 2.53, 2.53, 2.53, 2.53, 2.53, 2.53, 2.53], "Ir": [3.0, 3.0, 3.0, 3.0, 3.0, 3.0]}, "guest_Voronoi_volume_A3": 12.7, "largest_move_of_the_host_A": 0.06, "guest_Bader_charge_e": -1.02, "guest_Hirshfeld_moment_muB": 0.48}, "PBEsol": {"guest_Hirshfeld_moment_muB": 0.0}, "RPBE": {"guest_Hirshfeld_moment_muB": 0.0}}], "at_the_boundary": [{"form": "in place of Ir, 1.3 Å from the plane", "such_places_per_nm2": 7.06, "r²SCAN": {"site_without_the_guest": {"neighbours": "6 Al at a mean 2.58 Å and 5 Ir at a mean 2.88 Å", "Voronoi_volume_A3": 14.6}, "guest_to_neighbours_A": {"Al": [2.44, 2.44, 2.5, 2.5, 2.67, 2.68], "Ir": [2.54, 2.86, 2.86, 2.96, 2.97]}, "guest_Voronoi_volume_A3": 13.9, "largest_move_of_the_host_A": 0.07, "guest_Bader_charge_e": -0.79, "guest_Hirshfeld_moment_muB": 0.0, "segregation_energy_eV": -0.24}, "PBEsol": {"guest_Hirshfeld_moment_muB": 0.0}, "RPBE": {"guest_Hirshfeld_moment_muB": 0.0}}, {"form": "in place of Ir, 3.1 Å from the plane (the tightest site)", "such_places_per_nm2": 7.06, "r²SCAN": {"site_without_the_guest": {"neighbours": "8 Al at a mean 2.60 Å and 6 Ir at a mean 3.02 Å", "Voronoi_volume_A3": 13.6}, "guest_to_neighbours_A": {"Al": [2.47, 2.47, 2.49, 2.49, 2.54, 2.54, 2.7, 2.7], "Ir": [2.88, 2.9, 2.97, 2.97, 3.04, 3.44]}, "guest_Voronoi_volume_A3": 12.9, "largest_move_of_the_host_A": 0.14, "guest_Bader_charge_e": -1.07, "guest_Hirshfeld_moment_muB": 0.0, "segregation_energy_eV": 0.05}}, {"form": "in place of Ir, 2.1 Å from the plane", "such_places_per_nm2": 7.06, "r²SCAN": {"site_without_the_guest": {"neighbours": "8 Al at a mean 2.62 Å and 5 Ir at a mean 2.99 Å", "Voronoi_volume_A3": 14.1}, "guest_to_neighbours_A": {"Al": [2.51, 2.52, 2.54, 2.54, 2.57, 2.57, 2.81, 2.81], "Ir": [2.88, 2.96, 2.96, 2.98, 3.01]}, "guest_Voronoi_volume_A3": 13.8, "largest_move_of_the_host_A": 0.07, "guest_Bader_charge_e": -0.89, "guest_Hirshfeld_moment_muB": 0.22, "segregation_energy_eV": 0.12}}, {"form": "in place of Ir, on the plane (the roomiest site)", "such_places_per_nm2": 3.53, "r²SCAN": {"site_without_the_guest": {"neighbours": "8 Al at a mean 2.67 Å and 6 Ir at a mean 3.16 Å", "Voronoi_volume_A3": 15.3}, "guest_to_neighbours_A": {"Al": [2.61, 2.61, 2.61, 2.62, 2.75, 2.76, 2.76, 2.76], "Ir": [2.95, 2.96, 3.07, 3.08, 3.28, 3.29]}, "guest_Voronoi_volume_A3": 15.2, "largest_move_of_the_host_A": 0.06, "guest_Bader_charge_e": -0.6, "guest_Hirshfeld_moment_muB": 0.0, "segregation_energy_eV": 0.35}}], "lowest_form": {"segregation_energy_eV": {"r²SCAN": -0.24, "PBEsol": -0.27, "RPBE": -0.26}, "agreement": "The methods agree on the sign. In r²SCAN, PBEsol and RPBE the boundary binds the guest. They span 0.03 eV, or 11% of the largest."}, "cohesion": {"method": "The cell is parted at the weakest cut that was found for the clean boundary (others may be as weak) by 13 Å of vacuum, with a dipole correction, and relaxed. The change in the work of separation is the guest's energy on the faces less that in its lowest form at the boundary (Rice and Wang's measure), so a positive one strengthens it and a negative one embrittles it. This is ideal brittle parting, with no plasticity, and it matters only as far as the guest gathers there. r²SCAN relaxed 4 of the potential's forms on the faces.", "lab_check": "Too few measurements could be compared to pass or fail our changes to cohesion in conducting compounds. r²SCAN had the right sign for 0 of 2 guests that mechanical tests find to strengthen NiAl's boundaries, or for 2 of 2 with the guest left where the cut finds it. No other compound was checked.", "with_the_guest_in_its_lowest_form_on_or_just_under_either_face": {"form": "in place of Ir, 1.7 Å beneath the outermost plane of a face that ends in Al, though open to the vacuum", "r²SCAN": {"site_without_the_guest": {"neighbours": "6 Al at a mean 2.53 Å and 5 Ir at a mean 3.00 Å"}, "guest_to_neighbours_A": {"Al": [2.47, 2.47, 2.5, 2.5, 2.56, 2.56], "Ir": [2.93, 2.95, 2.96, 2.96, 3.03]}, "largest_move_of_the_host_A": 0.07, "guest_Bader_charge_e": -0.82, "guest_Hirshfeld_moment_muB": 0.0, "change_in_work_function_eV": -0.04, "segregation_energy_eV": -0.29}, "PBEsol": {"guest_Hirshfeld_moment_muB": 0.0}, "RPBE": {"guest_Hirshfeld_moment_muB": 0.0}, "change_in_work_of_separation_eV_per_guest": {"r²SCAN": -0.05, "PBEsol": -0.06, "RPBE": -0.04}, "at_this_coverage": {"r²SCAN": {"J_m2": -0.01, "percent_of_the_clean_work": -0.3}}, "agreement": "In PBEsol it lowers the work of separation of the boundary. In r²SCAN and RPBE the value is within 0.05 eV of zero. They span 0.02 eV, or 33% of the largest."}, "with_the_guest_left_where_that_cut_finds_it": {"form": "in place of Ir, 1.8 Å beneath the outermost plane of a face that ends in Al, though open to the vacuum", "r²SCAN": {"site_without_the_guest": {"neighbours": "6 Al at a mean 2.53 Å and 5 Ir at a mean 3.00 Å"}, "guest_to_neighbours_A": {"Al": [2.47, 2.47, 2.51, 2.51, 2.55, 2.55], "Ir": [2.92, 2.95, 2.96, 2.96, 3.03]}, "largest_move_of_the_host_A": 0.06, "guest_Bader_charge_e": -0.83, "guest_Hirshfeld_moment_muB": 0.0, "change_in_work_function_eV": -0.04, "segregation_energy_eV": -0.26}, "PBEsol": {"guest_Hirshfeld_moment_muB": 0.0}, "RPBE": {"guest_Hirshfeld_moment_muB": 0.0}, "change_in_work_of_separation_eV_per_guest": {"r²SCAN": -0.01, "PBEsol": -0.02, "RPBE": -0.02}, "at_this_coverage": {"r²SCAN": {"J_m2": 0.0, "percent_of_the_clean_work": -0.1}}, "agreement": "In r²SCAN, PBEsol and RPBE the value is within 0.05 eV of zero."}}, "structure": {"about": "The lowest form at the boundary, relaxed in r²SCAN, in Å, from the guest outwards. The boundary is normal to z.", "cell": [[8.981, 0.0, 0.0], [0.0, 9.467, 0.0], [0.0, 0.0, 25.613]], "atoms": "Ni 0.00 0.00 0.00; Al 1.48 0.86 -1.74; Al -1.48 0.86 -1.74; Al 1.47 -1.93 -0.60; Al -1.47 -1.93 -0.60; Ir 0.00 -0.02 2.54; Al -1.46 1.81 1.31; Al 1.47 1.82 1.31; Ir 0.00 2.75 -0.76; Ir 0.00 -1.04 -2.67; Ir 2.96 -0.02 0.03; Ir -2.96 -0.02 0.03; Ir 0.00 -3.09 1.33; Ir 2.99 -0.01 2.61; Ir -2.99 -0.01 2.61; Ir 0.00 1.79 -3.66; Al -1.49 -1.95 3.26; Al 1.49 -1.95 3.26; Ir 2.99 2.77 -0.76; Ir -2.99 2.77 -0.76; Ir 2.99 -1.06 -2.71; Ir -2.99 -1.06 -2.71; Ir 0.00 -3.81 -1.75; Ir 0.00 2.77 3.40; Ir -2.99 -3.05 1.32; Ir 2.99 -3.05 1.32; Al -1.48 0.85 4.38; Al 1.48 0.85 4.38; Al 1.50 3.68 -2.66; Al -1.50 3.68 -2.66; Al 1.50 -0.12 -4.58; Al -1.50 -0.12 -4.58; Al 4.49 0.85 -1.75; Al 1.50 4.67 0.03; Al -1.50 4.67 0.03; Al 1.50 -2.92 -3.65; Al -1.50 -2.92 -3.65; Al 4.49 -1.94 -0.62; Al -4.49 1.84 1.33; Ir 2.99 1.79 -3.66; Ir -2.99 1.79 -3.66; Ir 2.99 -3.83 -1.75; Ir -2.99 -3.83 -1.75; Ir 2.99 2.77 3.41; Ir -3.00 2.77 3.41; Ir 0.00 -1.06 5.35; Al 1.51 4.67 2.62; Al -1.51 4.67 2.63; Ir 0.00 -3.83 4.40; Al -4.49 -1.94 3.27; Ir 0.00 -2.02 -5.56; Ir 2.99 -1.06 5.37; Ir -2.99 -1.06 5.37; Al 4.49 0.85 4.40; Al 1.50 2.73 -5.56; Al -1.50 2.73 -5.56; Al 4.49 3.67 -2.66; Al 4.49 -0.13 -4.58; Al -4.49 4.67 0.03; Al 4.49 -2.92 -3.65; Ir 0.00 4.63 -4.57; Ir 0.00 0.81 -6.48; Ir 0.00 1.78 6.31; Ir -2.99 -3.83 4.40; Ir 2.99 -3.83 4.40; Al 1.50 3.67 5.31; Al -1.50 3.67 5.31; Ir 2.99 -2.02 -5.57; Ir -2.99 -2.02 -5.57; Al -4.49 4.67 2.63; Al 1.50 -2.93 6.30; Al -1.50 -2.93 6.30; Ir 2.99 4.63 -4.57; Ir -2.99 4.63 -4.57; Ir 2.99 0.81 -6.48; Ir -2.99 0.81 -6.48; Ir -2.99 1.78 6.31; Ir 2.99 1.78 6.31; Al 1.50 -0.13 7.23; Al -1.50 -0.13 7.23; Al 4.49 2.73 -5.55; Al 1.50 -1.07 -7.48; Al -1.50 -1.07 -7.48; Al 1.50 -3.94 -6.49; Al -1.50 -3.94 -6.49; Al 4.49 3.67 5.32; Al 4.49 -2.92 6.30; Ir 0.00 3.66 -7.42; Ir 0.00 -2.03 8.22; Al 4.49 -0.13 7.23; Ir 0.00 4.62 7.22; Al 1.50 1.74 -8.39; Al -1.50 1.74 -8.39; Al 1.50 2.72 8.21; Al -1.50 2.72 8.21; Al 4.49 -1.07 -7.48; Ir 2.99 3.66 -7.42; Ir -2.99 3.66 -7.42; Al 4.49 -3.94 -6.49; Ir 0.00 -3.04 -8.39; Ir 2.99 -2.03 8.22; Ir -2.99 -2.03 8.22; Ir 2.99 4.62 7.22; Ir -2.99 4.62 7.22; Ir 0.00 0.81 9.13; Ir 0.00 -0.17 -9.38; Ir 2.99 -3.04 -8.39; Ir -2.99 -3.04 -8.39; Ir 2.99 0.81 9.13; Ir -2.99 0.81 9.13; Al 4.49 1.74 -8.39; Al 4.49 2.72 8.21; Ir 2.99 -0.17 -9.38; Ir -2.99 -0.17 -9.39; Al 1.50 -3.95 9.14; Al -1.50 -3.95 9.14; Al 1.50 -1.08 10.13; Al -1.50 -1.08 10.13; Al 1.50 -2.08 -10.18; Al -1.50 -2.08 -10.18; Ir 0.00 2.61 -10.19; Al 1.50 4.54 -9.52; Al -1.50 4.54 -9.52; Ir 0.00 3.65 10.08; Al 4.49 -3.95 9.14; Ir 2.99 2.61 -10.19; Ir -3.00 2.61 -10.19; Ir 2.99 3.65 10.08; Ir -2.99 3.65 10.08; Al 4.49 -1.08 10.13; Al 1.50 1.74 11.04; Al -1.50 1.74 11.04; Al 4.49 -2.08 -10.18; Ir 0.00 -3.04 11.04; Al 4.49 4.54 -9.52; Al 1.50 0.75 -11.48; Al -1.50 0.75 -11.48; Ir 2.99 -3.04 11.05; Ir -2.99 -3.04 11.05; Ir 0.00 -0.18 12.04; Al 4.49 1.74 11.04; Ir 0.00 -3.82 -11.48; Al 4.49 0.75 -11.48; Ir 2.99 -0.18 12.04; Ir -2.99 -0.18 12.04; Ir 2.99 -3.82 -11.48; Ir -3.00 -3.82 -11.48; Ir 0.00 2.61 -12.77; Al 1.50 -2.08 -12.78; Al -1.50 -2.08 -12.78; Al 1.50 4.54 12.18; Al -1.50 4.54 12.18; Ir 2.99 2.61 -12.77; Ir -3.00 2.61 -12.77; Al 4.49 -2.08 -12.78; Al 4.49 4.54 12.18"}, "run_times": ["relaxations with the learned potential PET-MAD, which propose the guest's sites, 3 runs (128 to 156 atoms): 47 to 102 s each on 16 vCPUs (AMD EPYC).", "r²SCAN relaxation, 4 runs (128 to 156 atoms): 139 to 419 s each on 8 vCPUs (AMD EPYC, AMD EPYC 9755).", "r²SCAN single point, with a search for lower electronic states, in the DFT code, 3 runs (128 to 156 atoms): 34 to 68 s each on one H200.", "r²SCAN single point, with a search for lower electronic states, in the DFT code (128 atoms): 341 s on 16 vCPUs (AMD EPYC).", "PBEsol stresses of the perfect crystal, for its lattice, in the DFT code (2 atoms): 8 s on 16 vCPUs (AMD EPYC).", "PBEsol single point, with a search for lower electronic states, in the DFT code, 2 runs (128 atoms): 130 to 154 s each on 16 vCPUs (AMD EPYC, Intel Xeon).", "RPBE stresses of the perfect crystal, for its lattice, in the DFT code (2 atoms): 8 s on 16 vCPUs (AMD EPYC).", "RPBE single point, with a search for lower electronic states, in the DFT code, 2 runs (128 atoms): 102 to 423 s each on 16 vCPUs (AMD EPYC, Intel Xeon).", "r²SCAN relaxation, 5 runs (156 atoms): 204 to 1,627 s each on 16 vCPUs (AMD EPYC, Intel Xeon).", "r²SCAN single point, with a search for lower electronic states, in the DFT code, 7 runs (156 atoms): 41 to 112 s each on one H100.", "PBEsol single point, with a search for lower electronic states, in the DFT code, 3 runs (156 atoms): 21 to 34 s each on one H100.", "PBEsol single point, with a search for lower electronic states, in the DFT code, 2 runs (156 atoms): 19 to 29 s each on one H200.", "RPBE single point, with a search for lower electronic states, in the DFT code, 3 runs (156 atoms): 21 to 30 s each on one H100.", "RPBE single point, with a search for lower electronic states, in the DFT code, 2 runs (156 atoms): 17 to 27 s each on one H200.", "r²SCAN relaxation, 5 runs (156 atoms): 19 to 27 s each on one H100."]}